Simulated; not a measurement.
{"material": "amorphous Zr₀.₈Nb₀.₂O₂.₁ on 4H-SiC", "family": "amorphous insulators on GaN and silicon carbide", "design": {"channel": "4H-SiC", "host": "Zr", "guest": "Nb", "share": 0.2, "nitrogen": 0}, "what": "one periodic stack of amorphous Zr₀.₈Nb₀.₂O₂.₁ and 4H-SiC(0001), with two interfaces", "formula": "Nb6Zr24C120H24O75Si120", "method": "Quenched from the melt with the learned potential PET-MAD, and partly relaxed in r²SCAN with the channel's inner planes held. The barriers use this stack's line-up, HSE06 edges for the channel, and dielectric-dependent PBE0 edges for the vibrating glass. The channel is two mirrored halves, whose backs are capped with hydrogen and face each other across a gap.", "check_against_measurements": {"summary": "Barriers for holes were compared with 18 photoemission values from three groups, mostly of simple oxides on GaN. A change of insulator within one group's values was 0.63 eV off, against 1.03 eV for predicting no change, but among the metal oxides alone it was hardly better than predicting no change. Barriers for electrons failed the same check (1.6 eV off, no better than no change), and oxynitrides, the interface's own dipole and the other properties are unchecked.", "properties": {"barrier for holes": {"bar": "missed, with an error in a change of 0.63 eV, where 0.5 was allowed and predicting no change gives 1.03", "least_change_taken_as_resolved": "0.65 eV"}}, "failed": {"barrier for electrons": "an error in a change of 1.63 eV, against a bar of 0.50 and 1.60 for predicting no change"}}, "known_limit": "Against 12 measured cases on GaN and SiC, ten of this method's conduction edges were within about 0.8 eV, as often high as low. MgO's was about 3 eV too low, and that of an oxide of Al and Ti 1.5 eV too high. So a change in the barrier for electrons between insulators was no better than predicting none.", "caveats": ["By our own rule, a cell is partly crystallised if its cations' strongest Bragg peak is over half a perfect crystal's. Glassy ones have 0.15 to 0.4 of it, and some lie between.", "The hybrid's gaps of these glasses can miss those of real films by about 2 eV either way. Silica's is 9.9 eV against a measured 8.9 (Afanas'ev and Stesmans, 2000), and MgO's barriers on GaN are 2.3 eV for holes and 0.1 for electrons, against a measured 1.2 and 2.8 (Supardan and colleagues, 2019)."], "quench_ps": 13.8, "partly_crystallised": false, "strongest_bragg_peak_of_the_cations": 0.372, "barriers_ev": {"electrons": 0.076, "holes": 2.061}, "r2scan_gap_at_one_k_point_ev": 1.942, "largest_force_left_ev_angstrom": 0.116, "structure_from_learned_potential": {"lattice_angstrom": [[9.228, 5.328, 0.0], [-9.228, 5.328, 0.0], [0.0, 0.0, 43.974]], "sites_fractional": [["Si", 0.9992, 0.4985, 0.6243], ["Si", 0.1693, 0.833, 0.6232], ["Si", 0.0049, 0.001, 0.6233], ["Si", 0.1658, 0.3347, 0.623], ["Si", 0.3386, 0.6674, 0.6223], ["Si", 0.3346, 0.1674, 0.6238], ["Si", 0.4959, 0.4994, 0.6234], ["Si", 0.6713, 0.8378, 0.6224], ["Si", 0.5001, 0.9979, 0.624], ["Si", 0.6685, 0.3371, 0.6243], ["Si", 0.8352, 0.6695, 0.6245], ["Si", 0.8333, 0.1676, 0.6218], ["C", 0.1684, 0.6656, 0.6101], ["C", 0.3348, 0.0006, 0.6092], ["C", 0.1685, 0.1688, 0.6094], ["C", 0.3317, 0.4991, 0.608], ["C", 0.5032, 0.8345, 0.6083], ["C", 0.5006, 0.3344, 0.6099], ["C", 0.6671, 0.667, 0.6101], ["C", 0.8381, 0.0017, 0.6086], ["C", 0.6651, 0.1677, 0.6096], ["C", 0.8352, 0.503, 0.6095], ["C", 0.0017, 0.8332, 0.6092], ["C", 0.0006, 0.3348, 0.6086], ["Si", 0.1666, 0.6662, 0.5664], ["Si", 0.3337, 0.0002, 0.5662], ["Si", 0.1669, 0.1671, 0.5662], ["Si", 0.3328, 0.4996, 0.5656], ["Si", 0.5006, 0.8336, 0.5657], ["Si", 0.5001, 0.3333, 0.5665], ["Si", 0.6667, 0.6664, 0.5664], ["Si", 0.8343, 0.0002, 0.5658], ["Si", 0.6659, 0.1669, 0.5664], ["Si", 0.8337, 0.5007, 0.5664], ["Si", 0.0001, 0.833, 0.5661], ["Si", 0.0003, 0.334, 0.5659], ["C", 0.1667, 0.5, 0.5517], ["C", 0.3333, 0.8333, 0.5517], ["C", 0.1667, 1.0, 0.5517], ["C", 0.3333, 0.3333, 0.5517], ["C", 0.5, 0.6667, 0.5517], ["C", 0.5, 0.1667, 0.5517], ["C", 0.6667, 0.5, 0.5517], ["C", 0.8333, 0.8333, 0.5517], ["C", 0.6667, 1.0, 0.5517], ["C", 0.8333, 0.3333, 0.5517], ["C", 0.0, 0.6667, 0.5517], ["C", 0.0, 0.1667, 0.5517], ["Si", 0.1667, 0.5, 0.5087], ["Si", 0.3333, 0.8333, 0.5087], ["Si", 0.1667, 1.0, 0.5087], ["Si", 0.3333, 0.3333, 0.5087], ["Si", 0.5, 0.6667, 0.5087], ["Si", 0.5, 0.1667, 0.5087], ["Si", 0.6667, 0.5, 0.5087], ["Si", 0.8333, 0.8333, 0.5087], ["Si", 0.6667, 1.0, 0.5087], ["Si", 0.8333, 0.3333, 0.5087], ["Si", 0.0, 0.6667, 0.5087], ["Si", 0.0, 0.1667, 0.5087], ["C", 0.1667, 0.6667, 0.4943], ["C", 0.3333, 0.0, 0.4943], ["C", 0.1667, 0.1667, 0.4943], ["C", 0.3333, 0.5, 0.4943], ["C", 0.5, 0.8333, 0.4943], ["C", 0.5, 0.3333, 0.4943], ["C", 0.6667, 0.6667, 0.4943], ["C", 0.8333, 0.0, 0.4943], ["C", 0.6667, 0.1667, 0.4943], ["C", 0.8333, 0.5, 0.4943], ["C", 0.0, 0.8333, 0.4943], ["C", 0.0, 0.3333, 0.4943], ["Si", 0.1667, 0.6667, 0.4514], ["Si", 0.3333, 0.0, 0.4514], ["Si", 0.1667, 0.1667, 0.4514], ["Si", 0.3333, 0.5, 0.4514], ["Si", 0.5, 0.8333, 0.4514], ["Si", 0.5, 0.3333, 0.4514], ["Si", 0.6667, 0.6667, 0.4514], ["Si", 0.8333, 0.0, 0.4514], ["Si", 0.6667, 0.1667, 0.4514], ["Si", 0.8333, 0.5, 0.4514], ["Si", 0.0, 0.8333, 0.4514], ["Si", 0.0, 0.3333, 0.4514], ["C", 1.0, 0.5, 0.4372], ["C", 0.1667, 0.8333, 0.4372], ["C", 0.0, 0.0, 0.4372], ["C", 0.1667, 0.3333, 0.4372], ["C", 0.3333, 0.6667, 0.4372], ["C", 0.3333, 0.1667, 0.4372], ["C", 0.5, 0.5, 0.4372], ["C", 0.6667, 0.8333, 0.4372], ["C", 0.5, 1.0, 0.4372], ["C", 0.6667, 0.3333, 0.4372], ["C", 0.8333, 0.6667, 0.4372], ["C", 0.8333, 0.1667, 0.4372], ["Si", 1.0, 0.5, 0.3942], ["Si", 0.1667, 0.8333, 0.3942], ["Si", 0.0, 0.0, 0.3942], ["Si", 0.1667, 0.3333, 0.3942], ["Si", 0.3333, 0.6667, 0.3942], ["Si", 0.3333, 0.1667, 0.3942], ["Si", 0.5, 0.5, 0.3942], ["Si", 0.6667, 0.8333, 0.3942], ["Si", 0.5, 1.0, 0.3942], ["Si", 0.6667, 0.3333, 0.3942], ["Si", 0.8333, 0.6667, 0.3942], ["Si", 0.8333, 0.1667, 0.3942], ["C", 0.1667, 0.6667, 0.3798], ["C", 0.3333, 0.0, 0.3798], ["C", 0.1667, 0.1667, 0.3798], ["C", 0.3333, 0.5, 0.3798], ["C", 0.5, 0.8333, 0.3798], ["C", 0.5, 0.3333, 0.3798], ["C", 0.6667, 0.6667, 0.3798], ["C", 0.8333, 0.0, 0.3798], ["C", 0.6667, 0.1667, 0.3798], ["C", 0.8333, 0.5, 0.3798], ["C", 0.0, 0.8333, 0.3798], ["C", 0.0, 0.3333, 0.3798], ["H", 0.1667, 0.6667, 0.3555], ["H", 0.3333, 0.0, 0.3555], ["H", 0.1667, 0.1667, 0.3555], ["H", 0.3333, 0.5, 0.3555], ["H", 0.5, 0.8333, 0.3555], ["H", 0.5, 0.3333, 0.3555], ["H", 0.6667, 0.6667, 0.3555], ["H", 0.8333, 0.0, 0.3555], ["H", 0.6667, 0.1667, 0.3555], ["H", 0.8333, 0.5, 0.3555], ["H", 0.0, 0.8333, 0.3555], ["H", 0.0, 0.3333, 0.3555], ["Si", 0.9965, 0.5035, 0.9988], ["Si", 0.1667, 0.8387, 0.0008], ["Si", 0.0019, 0.0046, 0.0017], ["Si", 0.1661, 0.3365, 0.9998], ["Si", 0.3315, 0.6683, 0.9996], ["Si", 0.3336, 0.1714, 0.9995], ["Si", 0.4999, 0.5017, 0.9988], ["Si", 0.6657, 0.8367, 0.999], ["Si", 0.4983, 0.0008, 0.9995], ["Si", 0.6658, 0.3377, 0.9995], ["Si", 0.8364, 0.6738, 0.9989], ["Si", 0.8333, 0.1672, 0.9998], ["C", 0.1645, 0.6689, 0.0137], ["C", 0.3339, 0.0041, 0.014], ["C", 0.1673, 0.1713, 0.0147], ["C", 0.333, 0.502, 0.0138], ["C", 0.4984, 0.8342, 0.0141], ["C", 0.5, 0.336, 0.0143], ["C", 0.6672, 0.6696, 0.0128], ["C", 0.8331, 0.0018, 0.0145], ["C", 0.6669, 0.1692, 0.0132], ["C", 0.8331, 0.5047, 0.0138], ["C", 0.0002, 0.8373, 0.0149], ["C", 0.9988, 0.3367, 0.0134], ["Si", 0.1661, 0.6668, 0.0569], ["Si", 0.3337, 0.0009, 0.057], ["Si", 0.1671, 0.1678, 0.0574], ["Si", 0.3334, 0.5002, 0.0569], ["Si", 0.4996, 0.8332, 0.0569], ["Si", 0.5, 0.3338, 0.057], ["Si", 0.6667, 0.667, 0.0565], ["Si", 0.833, 0.0001, 0.0573], ["Si", 0.6667, 0.1671, 0.0567], ["Si", 0.8334, 0.501, 0.0568], ["Si", 0.9997, 0.8336, 0.0575], ["Si", 0.9997, 0.334, 0.0569], ["C", 0.1667, 0.5, 0.0714], ["C", 0.3333, 0.8333, 0.0714], ["C", 0.1667, 1.0, 0.0714], ["C", 0.3333, 0.3333, 0.0714], ["C", 0.5, 0.6667, 0.0714], ["C", 0.5, 0.1667, 0.0714], ["C", 0.6667, 0.5, 0.0714], ["C", 0.8333, 0.8333, 0.0714], ["C", 0.6667, 1.0, 0.0714], ["C", 0.8333, 0.3333, 0.0714], ["C", 0.0, 0.6667, 0.0714], ["C", 0.0, 0.1667, 0.0714], ["Si", 0.1667, 0.5, 0.1145], ["Si", 0.3333, 0.8333, 0.1145], ["Si", 0.1667, 1.0, 0.1145], ["Si", 0.3333, 0.3333, 0.1145], ["Si", 0.5, 0.6667, 0.1145], ["Si", 0.5, 0.1667, 0.1145], ["Si", 0.6667, 0.5, 0.1145], ["Si", 0.8333, 0.8333, 0.1145], ["Si", 0.6667, 1.0, 0.1145], ["Si", 0.8333, 0.3333, 0.1145], ["Si", 0.0, 0.6667, 0.1145], ["Si", 0.0, 0.1667, 0.1145], ["C", 0.1667, 0.6667, 0.1289], ["C", 0.3333, 0.0, 0.1289], ["C", 0.1667, 0.1667, 0.1289], ["C", 0.3333, 0.5, 0.1289], ["C", 0.5, 0.8333, 0.1289], ["C", 0.5, 0.3333, 0.1289], ["C", 0.6667, 0.6667, 0.1289], ["C", 0.8333, 0.0, 0.1289], ["C", 0.6667, 0.1667, 0.1289], ["C", 0.8333, 0.5, 0.1289], ["C", 0.0, 0.8333, 0.1289], ["C", 0.0, 0.3333, 0.1289], ["Si", 0.1667, 0.6667, 0.1718], ["Si", 0.3333, 0.0, 0.1718], ["Si", 0.1667, 0.1667, 0.1718], ["Si", 0.3333, 0.5, 0.1718], ["Si", 0.5, 0.8333, 0.1718], ["Si", 0.5, 0.3333, 0.1718], ["Si", 0.6667, 0.6667, 0.1718], ["Si", 0.8333, 0.0, 0.1718], ["Si", 0.6667, 0.1667, 0.1718], ["Si", 0.8333, 0.5, 0.1718], ["Si", 0.0, 0.8333, 0.1718], ["Si", 0.0, 0.3333, 0.1718], ["C", 1.0, 0.5, 0.186], ["C", 0.1667, 0.8333, 0.186], ["C", 0.0, 0.0, 0.186], ["C", 0.1667, 0.3333, 0.186], ["C", 0.3333, 0.6667, 0.186], ["C", 0.3333, 0.1667, 0.186], ["C", 0.5, 0.5, 0.186], ["C", 0.6667, 0.8333, 0.186], ["C", 0.5, 1.0, 0.186], ["C", 0.6667, 0.3333, 0.186], ["C", 0.8333, 0.6667, 0.186], ["C", 0.8333, 0.1667, 0.186], ["Si", 1.0, 0.5, 0.229], ["Si", 0.1667, 0.8333, 0.229], ["Si", 0.0, 0.0, 0.229], ["Si", 0.1667, 0.3333, 0.229], ["Si", 0.3333, 0.6667, 0.229], ["Si", 0.3333, 0.1667, 0.229], ["Si", 0.5, 0.5, 0.229], ["Si", 0.6667, 0.8333, 0.229], ["Si", 0.5, 1.0, 0.229], ["Si", 0.6667, 0.3333, 0.229], ["Si", 0.8333, 0.6667, 0.229], ["Si", 0.8333, 0.1667, 0.229], ["C", 0.1667, 0.6667, 0.2434], ["C", 0.3333, 0.0, 0.2434], ["C", 0.1667, 0.1667, 0.2434], ["C", 0.3333, 0.5, 0.2434], ["C", 0.5, 0.8333, 0.2434], ["C", 0.5, 0.3333, 0.2434], ["C", 0.6667, 0.6667, 0.2434], ["C", 0.8333, 0.0, 0.2434], ["C", 0.6667, 0.1667, 0.2434], ["C", 0.8333, 0.5, 0.2434], ["C", 0.0, 0.8333, 0.2434], ["C", 0.0, 0.3333, 0.2434], ["H", 0.1667, 0.6667, 0.2677], ["H", 0.3333, 0.0, 0.2677], ["H", 0.1667, 0.1667, 0.2677], ["H", 0.3333, 0.5, 0.2677], ["H", 0.5, 0.8333, 0.2677], ["H", 0.5, 0.3333, 0.2677], ["H", 0.6667, 0.6667, 0.2677], ["H", 0.8333, 0.0, 0.2677], ["H", 0.6667, 0.1667, 0.2677], ["H", 0.8333, 0.5, 0.2677], ["H", 0.0, 0.8333, 0.2677], ["H", 0.0, 0.3333, 0.2677], ["O", 0.9176, 0.6442, 0.7796], ["Zr", 0.5426, 0.2771, 0.8062], ["Zr", 0.3597, 0.3359, 0.9322], ["O", 0.5157, 0.7885, 0.9035], ["Zr", 0.5236, 0.8439, 0.69], ["Nb", 0.0388, 0.8605, 0.9327], ["O", 0.6656, 0.8518, 0.9623], ["Zr", 0.3402, 0.8673, 0.8139], ["O", 0.1568, 0.8488, 0.9636], ["O", 0.8923, 0.565, 0.8523], ["O", 0.8022, 0.0722, 0.9031], ["Zr", 0.833, 0.5048, 0.6883], ["O", 0.4259, 0.2637, 0.8979], ["O", 0.4983, 0.9949, 0.9626], ["O", 0.3493, 0.5448, 0.7715], ["O", 0.7343, 0.5324, 0.7283], ["O", 0.1458, 0.2486, 0.7975], ["O", 0.3436, 0.8642, 0.8636], ["O", 0.7701, 0.3727, 0.8026], ["O", 0.4944, 0.9751, 0.6607], ["Zr", 0.9709, 0.4761, 0.822], ["O", 0.4916, 0.4916, 0.9619], ["O", 0.149, 0.6782, 0.8279], ["O", 0.3646, 0.6728, 0.7145], ["O", 0.4518, 0.762, 0.8269], ["O", 0.3194, 0.9972, 0.7262], ["O", 0.6844, 0.8539, 0.66], ["O", 0.305, 0.4796, 0.9059], ["O", 0.2863, 0.4813, 0.8459], ["Nb", 0.9742, 0.1367, 0.9329], ["O", 0.4174, 0.4474, 0.717], ["O", 0.5632, 0.1786, 0.8463], ["Nb", 0.4907, 0.0449, 0.7524], ["O", 0.6829, 0.5571, 0.8998], ["O", 0.8563, 0.6877, 0.9614], ["O", 0.839, 0.6759, 0.6626], ["O", 0.6547, 0.7588, 0.7144], ["O", 0.1875, 0.9391, 0.9023], ["Zr", 0.8609, 0.9562, 0.8665], ["O", 0.3133, 0.6565, 0.9625], ["Zr", 0.3872, 0.0878, 0.8765], ["O", 0.1749, 0.8376, 0.6607], ["O", 0.5984, 0.4692, 0.8349], ["O", 0.1769, 0.6251, 0.8918], ["O", 0.2073, 0.9602, 0.8391], ["O", 0.6765, 0.7542, 0.8508], ["O", 0.1601, 0.335, 0.9618], ["O", 0.4019, 0.0639, 0.7917], ["O", 0.8406, 0.1535, 0.9622], ["O", 0.5048, 0.4126, 0.7786], ["Zr", 0.0979, 0.7615, 0.8679], ["O", 0.0159, 0.3243, 0.9129], ["O", 0.0153, 0.9933, 0.6608], ["Zr", 0.6072, 0.9537, 0.9314], ["O", 0.1623, 0.3436, 0.6612], ["O", 0.1172, 0.9747, 0.7799], ["Zr", 0.7306, 0.192, 0.8733], ["O", 0.9292, 0.8057, 0.8625], ["Zr", 0.7917, 0.4944, 0.9304], ["Zr", 0.2055, 0.991, 0.6885], ["O", 0.8373, 0.1706, 0.6583], ["Nb", 0.7345, 0.6093, 0.8599], ["O", 0.341, 0.2337, 0.826], ["Nb", 0.1138, 0.0699, 0.8146], ["Zr", 0.6612, 0.8691, 0.8094], ["O", 0.1477, 0.4152, 0.7155], ["O", 0.1535, 0.1962, 0.9132], ["Zr", 0.9562, 0.2655, 0.6942], ["O", 0.0301, 0.6134, 0.7281], ["O", 0.3289, 0.1822, 0.9628], ["Zr", 0.5796, 0.5836, 0.7472], ["O", 0.7306, 0.0277, 0.8458], ["O", 0.9918, 0.504, 0.9607], ["O", 0.4685, 0.4943, 0.66], ["O", 0.0249, 0.4533, 0.7769], ["O", 0.3235, 0.1564, 0.6611], ["O", 0.5796, 0.9914, 0.7224], ["O", 0.9041, 0.0737, 0.7108], ["Zr", 0.837, 0.4475, 0.7573], ["O", 0.0164, 0.8728, 0.7156], ["Zr", 0.3421, 0.414, 0.8065], ["Zr", 0.8495, 0.8824, 0.6944], ["O", 0.2489, 0.7774, 0.7699], ["Zr", 0.3773, 0.6879, 0.8715], ["Zr", 0.1363, 0.3283, 0.8752], ["O", 0.661, 0.7315, 0.7797], ["Zr", 0.2023, 0.5757, 0.7491], ["O", 0.9783, 0.6854, 0.912], ["O", 0.5498, 0.074, 0.8999], ["O", 0.9624, 0.3304, 0.8518], ["O", 0.358, 0.6678, 0.6596], ["O", 0.7905, 0.3624, 0.9002], ["O", 0.9035, 0.9642, 0.8165], ["Nb", 0.3259, 0.4952, 0.6887], ["O", 0.6723, 0.3535, 0.9625], ["O", 0.681, 0.3598, 0.6613], ["O", 0.55, 0.9479, 0.7839], ["O", 0.9254, 0.9416, 0.9131], ["Zr", 0.0702, 0.7947, 0.755], ["O", 0.0684, 0.1286, 0.8582], ["O", 0.8425, 0.344, 0.7156], ["Zr", 0.1635, 0.5244, 0.9329], ["O", 0.9869, 0.4882, 0.6618], ["O", 0.0101, 0.0096, 0.964], ["O", 0.6138, 0.2407, 0.7571]]}, "structure_after_r2scan": {"lattice_angstrom": [[9.228, 5.328, 0.0], [-9.228, 5.328, 0.0], [0.0, 0.0, 43.974]], "sites_fractional": [["Si", 0.9984, 0.4966, 0.6242], ["Si", 0.1683, 0.831, 0.623], ["Si", 0.0036, 0.9986, 0.6234], ["Si", 0.1644, 0.3319, 0.6228], ["Si", 0.3372, 0.665, 0.6222], ["Si", 0.3333, 0.1648, 0.6239], ["Si", 0.4946, 0.4969, 0.6233], ["Si", 0.6699, 0.8355, 0.6223], ["Si", 0.4992, 0.9956, 0.6241], ["Si", 0.6674, 0.3349, 0.6242], ["Si", 0.8337, 0.6671, 0.6244], ["Si", 0.8326, 0.1656, 0.6219], ["C", 0.1676, 0.6639, 0.61], ["C", 0.3342, 0.9988, 0.6093], ["C", 0.1675, 0.1666, 0.6095], ["C", 0.3306, 0.497, 0.608], ["C", 0.5022, 0.8326, 0.6084], ["C", 0.4996, 0.3321, 0.6099], ["C", 0.6658, 0.665, 0.6101], ["C", 0.837, 0.9999, 0.6087], ["C", 0.6645, 0.1657, 0.6098], ["C", 0.8343, 0.5011, 0.6094], ["C", 0.0007, 0.8312, 0.6092], ["C", 0.9996, 0.3328, 0.6086], ["Si", 0.1665, 0.6659, 0.5663], ["Si", 0.3337, 1.0, 0.5663], ["Si", 0.1667, 0.1666, 0.5662], ["Si", 0.3325, 0.4992, 0.5656], ["Si", 0.5004, 0.8333, 0.5658], ["Si", 0.4998, 0.3328, 0.5664], ["Si", 0.6664, 0.666, 0.5664], ["Si", 0.8343, 0.9999, 0.5658], ["Si", 0.6656, 0.1665, 0.5664], ["Si", 0.8336, 0.5004, 0.5664], ["Si", 0.9999, 0.8327, 0.5662], ["Si", 0.0001, 0.3336, 0.5659], ["C", 0.1667, 0.5, 0.5517], ["C", 0.3333, 0.8333, 0.5517], ["C", 0.1667, 1.0, 0.5517], ["C", 0.3333, 0.3333, 0.5517], ["C", 0.5, 0.6667, 0.5517], ["C", 0.5, 0.1667, 0.5517], ["C", 0.6667, 0.5, 0.5517], ["C", 0.8333, 0.8333, 0.5517], ["C", 0.6667, 1.0, 0.5517], ["C", 0.8333, 0.3333, 0.5517], ["C", 0.0, 0.6667, 0.5517], ["C", 0.0, 0.1667, 0.5517], ["Si", 0.1667, 0.5, 0.5087], ["Si", 0.3333, 0.8333, 0.5087], ["Si", 0.1667, 1.0, 0.5087], ["Si", 0.3333, 0.3333, 0.5087], ["Si", 0.5, 0.6667, 0.5087], ["Si", 0.5, 0.1667, 0.5087], ["Si", 0.6667, 0.5, 0.5087], ["Si", 0.8333, 0.8333, 0.5087], ["Si", 0.6667, 1.0, 0.5087], ["Si", 0.8333, 0.3333, 0.5087], ["Si", 0.0, 0.6667, 0.5087], ["Si", 0.0, 0.1667, 0.5087], ["C", 0.1667, 0.6667, 0.4943], ["C", 0.3333, 0.0, 0.4943], ["C", 0.1667, 0.1667, 0.4943], ["C", 0.3333, 0.5, 0.4943], ["C", 0.5, 0.8333, 0.4943], ["C", 0.5, 0.3333, 0.4943], ["C", 0.6667, 0.6667, 0.4943], ["C", 0.8333, 0.0, 0.4943], ["C", 0.6667, 0.1667, 0.4943], ["C", 0.8333, 0.5, 0.4943], ["C", 0.0, 0.8333, 0.4943], ["C", 0.0, 0.3333, 0.4943], ["Si", 0.1667, 0.6667, 0.4514], ["Si", 0.3333, 0.0, 0.4514], ["Si", 0.1667, 0.1667, 0.4514], ["Si", 0.3333, 0.5, 0.4514], ["Si", 0.5, 0.8333, 0.4514], ["Si", 0.5, 0.3333, 0.4514], ["Si", 0.6667, 0.6667, 0.4514], ["Si", 0.8333, 0.0, 0.4514], ["Si", 0.6667, 0.1667, 0.4514], ["Si", 0.8333, 0.5, 0.4514], ["Si", 0.0, 0.8333, 0.4514], ["Si", 0.0, 0.3333, 0.4514], ["C", 1.0, 0.5, 0.4372], ["C", 0.1667, 0.8333, 0.4372], ["C", 0.0, 0.0, 0.4372], ["C", 0.1667, 0.3333, 0.4372], ["C", 0.3333, 0.6667, 0.4372], ["C", 0.3333, 0.1667, 0.4372], ["C", 0.5, 0.5, 0.4372], ["C", 0.6667, 0.8333, 0.4372], ["C", 0.5, 1.0, 0.4372], ["C", 0.6667, 0.3333, 0.4372], ["C", 0.8333, 0.6667, 0.4372], ["C", 0.8333, 0.1667, 0.4372], ["Si", 1.0, 0.5, 0.3942], ["Si", 0.1667, 0.8333, 0.3942], ["Si", 0.0, 0.0, 0.3942], ["Si", 0.1667, 0.3333, 0.3942], ["Si", 0.3333, 0.6667, 0.3942], ["Si", 0.3333, 0.1667, 0.3942], ["Si", 0.5, 0.5, 0.3942], ["Si", 0.6667, 0.8333, 0.3942], ["Si", 0.5, 1.0, 0.3942], ["Si", 0.6667, 0.3333, 0.3942], ["Si", 0.8333, 0.6667, 0.3942], ["Si", 0.8333, 0.1667, 0.3942], ["C", 0.1667, 0.6667, 0.3798], ["C", 0.3333, 0.0, 0.3798], ["C", 0.1667, 0.1667, 0.3798], ["C", 0.3333, 0.5, 0.3798], ["C", 0.5, 0.8333, 0.3798], ["C", 0.5, 0.3333, 0.3798], ["C", 0.6667, 0.6667, 0.3798], ["C", 0.8333, 0.0, 0.3798], ["C", 0.6667, 0.1667, 0.3798], ["C", 0.8333, 0.5, 0.3798], ["C", 0.0, 0.8333, 0.3798], ["C", 0.0, 0.3333, 0.3798], ["H", 0.1667, 0.6667, 0.3555], ["H", 0.3333, 0.0, 0.3555], ["H", 0.1667, 0.1667, 0.3555], ["H", 0.3333, 0.5, 0.3555], ["H", 0.5, 0.8333, 0.3555], ["H", 0.5, 0.3333, 0.3555], ["H", 0.6667, 0.6667, 0.3555], ["H", 0.8333, 0.0, 0.3555], ["H", 0.6667, 0.1667, 0.3555], ["H", 0.8333, 0.5, 0.3555], ["H", 0.0, 0.8333, 0.3555], ["H", 0.0, 0.3333, 0.3555], ["Si", 0.9962, 0.5006, 0.9991], ["Si", 0.1667, 0.8369, 0.0011], ["Si", 0.0014, 0.0021, 0.002], ["Si", 0.1664, 0.3348, 1.0], ["Si", 0.3307, 0.6659, 0.9996], ["Si", 0.333, 0.1691, 0.9999], ["Si", 0.499, 0.4991, 0.9987], ["Si", 0.6656, 0.8347, 0.9993], ["Si", 0.4981, 0.9987, 0.9996], ["Si", 0.6652, 0.3351, 0.9999], ["Si", 0.836, 0.6711, 0.9991], ["Si", 0.8338, 0.1652, 0.0002], ["C", 0.1643, 0.6672, 0.0136], ["C", 0.3339, 0.0023, 0.0141], ["C", 0.1668, 0.1693, 0.0147], ["C", 0.3331, 0.5007, 0.0138], ["C", 0.4979, 0.8321, 0.014], ["C", 0.4996, 0.3341, 0.0144], ["C", 0.6668, 0.6674, 0.0126], ["C", 0.833, 0.9996, 0.0147], ["C", 0.6668, 0.1672, 0.0132], ["C", 0.8328, 0.5025, 0.0138], ["C", 0.9999, 0.835, 0.015], ["C", 0.9992, 0.335, 0.0135], ["Si", 0.166, 0.6665, 0.0569], ["Si", 0.3337, 0.0005, 0.0571], ["Si", 0.1669, 0.1675, 0.0574], ["Si", 0.3335, 0.5, 0.0569], ["Si", 0.4994, 0.8327, 0.0569], ["Si", 0.4999, 0.3335, 0.057], ["Si", 0.6665, 0.6665, 0.0565], ["Si", 0.833, 0.9997, 0.0574], ["Si", 0.6667, 0.1667, 0.0568], ["Si", 0.8334, 0.5006, 0.0569], ["Si", 0.9995, 0.8332, 0.0576], ["Si", 0.9998, 0.3337, 0.0569], ["C", 0.1667, 0.5, 0.0714], ["C", 0.3333, 0.8333, 0.0714], ["C", 0.1667, 1.0, 0.0714], ["C", 0.3333, 0.3333, 0.0714], ["C", 0.5, 0.6667, 0.0714], ["C", 0.5, 0.1667, 0.0714], ["C", 0.6667, 0.5, 0.0714], ["C", 0.8333, 0.8333, 0.0714], ["C", 0.6667, 1.0, 0.0714], ["C", 0.8333, 0.3333, 0.0714], ["C", 0.0, 0.6667, 0.0714], ["C", 0.0, 0.1667, 0.0714], ["Si", 0.1667, 0.5, 0.1145], ["Si", 0.3333, 0.8333, 0.1145], ["Si", 0.1667, 1.0, 0.1145], ["Si", 0.3333, 0.3333, 0.1145], ["Si", 0.5, 0.6667, 0.1145], ["Si", 0.5, 0.1667, 0.1145], ["Si", 0.6667, 0.5, 0.1145], ["Si", 0.8333, 0.8333, 0.1145], ["Si", 0.6667, 1.0, 0.1145], ["Si", 0.8333, 0.3333, 0.1145], ["Si", 0.0, 0.6667, 0.1145], ["Si", 0.0, 0.1667, 0.1145], ["C", 0.1667, 0.6667, 0.1289], ["C", 0.3333, 0.0, 0.1289], ["C", 0.1667, 0.1667, 0.1289], ["C", 0.3333, 0.5, 0.1289], ["C", 0.5, 0.8333, 0.1289], ["C", 0.5, 0.3333, 0.1289], ["C", 0.6667, 0.6667, 0.1289], ["C", 0.8333, 0.0, 0.1289], ["C", 0.6667, 0.1667, 0.1289], ["C", 0.8333, 0.5, 0.1289], ["C", 0.0, 0.8333, 0.1289], ["C", 0.0, 0.3333, 0.1289], ["Si", 0.1667, 0.6667, 0.1718], ["Si", 0.3333, 0.0, 0.1718], ["Si", 0.1667, 0.1667, 0.1718], ["Si", 0.3333, 0.5, 0.1718], ["Si", 0.5, 0.8333, 0.1718], ["Si", 0.5, 0.3333, 0.1718], ["Si", 0.6667, 0.6667, 0.1718], ["Si", 0.8333, 0.0, 0.1718], ["Si", 0.6667, 0.1667, 0.1718], ["Si", 0.8333, 0.5, 0.1718], ["Si", 0.0, 0.8333, 0.1718], ["Si", 0.0, 0.3333, 0.1718], ["C", 1.0, 0.5, 0.186], ["C", 0.1667, 0.8333, 0.186], ["C", 0.0, 0.0, 0.186], ["C", 0.1667, 0.3333, 0.186], ["C", 0.3333, 0.6667, 0.186], ["C", 0.3333, 0.1667, 0.186], ["C", 0.5, 0.5, 0.186], ["C", 0.6667, 0.8333, 0.186], ["C", 0.5, 1.0, 0.186], ["C", 0.6667, 0.3333, 0.186], ["C", 0.8333, 0.6667, 0.186], ["C", 0.8333, 0.1667, 0.186], ["Si", 1.0, 0.5, 0.229], ["Si", 0.1667, 0.8333, 0.229], ["Si", 0.0, 0.0, 0.229], ["Si", 0.1667, 0.3333, 0.229], ["Si", 0.3333, 0.6667, 0.229], ["Si", 0.3333, 0.1667, 0.229], ["Si", 0.5, 0.5, 0.229], ["Si", 0.6667, 0.8333, 0.229], ["Si", 0.5, 1.0, 0.229], ["Si", 0.6667, 0.3333, 0.229], ["Si", 0.8333, 0.6667, 0.229], ["Si", 0.8333, 0.1667, 0.229], ["C", 0.1667, 0.6667, 0.2434], ["C", 0.3333, 0.0, 0.2434], ["C", 0.1667, 0.1667, 0.2434], ["C", 0.3333, 0.5, 0.2434], ["C", 0.5, 0.8333, 0.2434], ["C", 0.5, 0.3333, 0.2434], ["C", 0.6667, 0.6667, 0.2434], ["C", 0.8333, 0.0, 0.2434], ["C", 0.6667, 0.1667, 0.2434], ["C", 0.8333, 0.5, 0.2434], ["C", 0.0, 0.8333, 0.2434], ["C", 0.0, 0.3333, 0.2434], ["H", 0.1667, 0.6667, 0.2677], ["H", 0.3333, 0.0, 0.2677], ["H", 0.1667, 0.1667, 0.2677], ["H", 0.3333, 0.5, 0.2677], ["H", 0.5, 0.8333, 0.2677], ["H", 0.5, 0.3333, 0.2677], ["H", 0.6667, 0.6667, 0.2677], ["H", 0.8333, 0.0, 0.2677], ["H", 0.6667, 0.1667, 0.2677], ["H", 0.8333, 0.5, 0.2677], ["H", 0.0, 0.8333, 0.2677], ["H", 0.0, 0.3333, 0.2677], ["O", 0.9132, 0.6291, 0.7795], ["Zr", 0.5372, 0.2662, 0.8065], ["Zr", 0.3577, 0.3285, 0.9327], ["O", 0.5088, 0.7762, 0.9038], ["Zr", 0.5188, 0.8365, 0.6897], ["Nb", 0.0331, 0.8486, 0.9335], ["O", 0.6662, 0.8487, 0.9624], ["Zr", 0.3354, 0.8556, 0.8142], ["O", 0.1566, 0.8458, 0.9637], ["O", 0.89, 0.5534, 0.8525], ["O", 0.7964, 0.0604, 0.9034], ["Zr", 0.8313, 0.4994, 0.6879], ["O", 0.4178, 0.2508, 0.8979], ["O", 0.4964, 0.9899, 0.9627], ["O", 0.3398, 0.5329, 0.7713], ["O", 0.7304, 0.5225, 0.7285], ["O", 0.1334, 0.2306, 0.7967], ["O", 0.3373, 0.8499, 0.8636], ["O", 0.7649, 0.3579, 0.8023], ["O", 0.4926, 0.9708, 0.661], ["Zr", 0.9668, 0.465, 0.8214], ["O", 0.4896, 0.4861, 0.9617], ["O", 0.1443, 0.6661, 0.8277], ["O", 0.3586, 0.663, 0.7142], ["O", 0.4466, 0.7485, 0.8272], ["O", 0.3104, 0.9868, 0.7264], ["O", 0.6811, 0.8488, 0.66], ["O", 0.3005, 0.4687, 0.9055], ["O", 0.2782, 0.4658, 0.8453], ["Nb", 0.9685, 0.1263, 0.933], ["O", 0.4109, 0.439, 0.7172], ["O", 0.5547, 0.1633, 0.8463], ["Nb", 0.4793, 0.0321, 0.7527], ["O", 0.6816, 0.5466, 0.9005], ["O", 0.857, 0.683, 0.9614], ["O", 0.8359, 0.6715, 0.6626], ["O", 0.6493, 0.7469, 0.7139], ["O", 0.1827, 0.9264, 0.9027], ["Zr", 0.8533, 0.9412, 0.8671], ["O", 0.3108, 0.6522, 0.9624], ["Zr", 0.3802, 0.0733, 0.8775], ["O", 0.1724, 0.8335, 0.6606], ["O", 0.5991, 0.4517, 0.8359], ["O", 0.1717, 0.6105, 0.8914], ["O", 0.2017, 0.9491, 0.8396], ["O", 0.6704, 0.7386, 0.8514], ["O", 0.162, 0.3338, 0.9618], ["O", 0.3937, 0.0521, 0.7918], ["O", 0.8436, 0.1505, 0.9626], ["O", 0.4991, 0.4037, 0.7793], ["Zr", 0.0942, 0.7478, 0.8684], ["O", 0.0108, 0.3142, 0.9129], ["O", 0.0124, 0.9893, 0.661], ["Zr", 0.5995, 0.9416, 0.9318], ["O", 0.1598, 0.3381, 0.6611], ["O", 0.1063, 0.9583, 0.7805], ["Zr", 0.7237, 0.1792, 0.8728], ["O", 0.9242, 0.7924, 0.8637], ["Zr", 0.7919, 0.4832, 0.9307], ["Zr", 0.2, 0.9857, 0.688], ["O", 0.8357, 0.1667, 0.6585], ["Nb", 0.7316, 0.5962, 0.8605], ["O", 0.3331, 0.2223, 0.8252], ["Nb", 0.1069, 0.0557, 0.815], ["Zr", 0.6539, 0.8566, 0.8096], ["O", 0.1435, 0.4044, 0.7154], ["O", 0.1482, 0.1858, 0.9137], ["Zr", 0.9519, 0.2557, 0.6946], ["O", 0.0251, 0.6018, 0.7279], ["O", 0.3274, 0.1772, 0.9631], ["Zr", 0.5766, 0.5724, 0.7469], ["O", 0.7243, 0.0135, 0.8462], ["O", 0.9905, 0.4971, 0.9608], ["O", 0.4664, 0.4901, 0.66], ["O", 0.0192, 0.4399, 0.7764], ["O", 0.3209, 0.1515, 0.6612], ["O", 0.5692, 0.9747, 0.7238], ["O", 0.8963, 0.0622, 0.7109], ["Zr", 0.8305, 0.4326, 0.757], ["O", 0.0098, 0.8613, 0.7154], ["Zr", 0.328, 0.3981, 0.8054], ["Zr", 0.8443, 0.8714, 0.694], ["O", 0.2436, 0.7676, 0.7696], ["Zr", 0.373, 0.6732, 0.8716], ["Zr", 0.1291, 0.3164, 0.8753], ["O", 0.6536, 0.7195, 0.7796], ["Zr", 0.1965, 0.5661, 0.7484], ["O", 0.977, 0.6735, 0.9125], ["O", 0.5437, 0.0609, 0.8998], ["O", 0.955, 0.3185, 0.8516], ["O", 0.3558, 0.6626, 0.6596], ["O", 0.7823, 0.3471, 0.9005], ["O", 0.8964, 0.9467, 0.8176], ["Nb", 0.3228, 0.488, 0.6881], ["O", 0.6703, 0.3484, 0.9629], ["O", 0.679, 0.3557, 0.6613], ["O", 0.5423, 0.9369, 0.785], ["O", 0.9204, 0.93, 0.9135], ["Zr", 0.0635, 0.7823, 0.7545], ["O", 0.0594, 0.1158, 0.8585], ["O", 0.8363, 0.3339, 0.7151], ["Zr", 0.1616, 0.5146, 0.9336], ["O", 0.9861, 0.4864, 0.6617], ["O", 0.0086, 0.0041, 0.964], ["O", 0.6052, 0.228, 0.7571]]}, "definitions": "The barrier for holes is the channel's valence edge less the insulator's, and that for electrons is the insulator's conduction edge less the channel's. By our own rule, the glass's valence edge passes over one filled level for every 20 anions, which in oxides usually puts it 0.2 to 0.7 eV under the highest, and with nitrogen can put it further. Its conduction edge passes over up to as many empty levels that are spread over fewer than ten atoms.", "run_times": ["r²SCAN and HSE06 on the channel's crystal (8 atoms): 8 s on 16 vCPUs (Intel Xeon).", "melt, quench and vibrations of the glass with PET-MAD, 6 runs (93 atoms): 754 to 887 s each on 4 vCPUs (Intel Xeon).", "r²SCAN relaxation of the glass in the DFT code, 6 runs (93 atoms): 118 to 529 s each on 16 vCPUs (AMD EPYC, Intel Xeon).", "levels of the glass in the DFT code, once with HSE06 and twice with dielectric-dependent PBE0, 6 runs (93 atoms): 171 to 803 s each on 16 vCPUs (AMD EPYC, Intel Xeon).", "melt and quench of the insulator on the channel with PET-MAD, 10 runs (273 atoms): 544 to 1,616 s each on 16 vCPUs (AMD EPYC, Intel Xeon).", "r²SCAN relaxation of the stack in the DFT code, 10 runs (369 atoms): 188 to 646 s each on 16 vCPUs (AMD EPYC, Intel Xeon)."]}